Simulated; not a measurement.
{"formula": "Sc3GeS2", "space_group": "Immm", "property": "phonon-limited electrical resistivity", "method": {"name": "Harmonic phonons and their coupling to the electrons by linear response in r²SCAN, without spin–orbit coupling, and then the Boltzmann equation, whose result our own script scales to the converged plasma energy", "program": "dft", "known_error": "In our tests it gave 0.35 to 1.6 times the measured resistivities of 37 compounds, and typically 0.85 times."}, "notes": ["The mesh of phonons stands for a supercell 11 Å wide. The electrons' smearing of 0.4 eV, with which the phonons were calculated, can hide a weak charge-density wave. For the sums over the Fermi surface, the phonons and their coupling were interpolated onto a much denser mesh.", "The resistivity that is given without an axis is the inverse of the conductivity's mean over directions, the mean free path is a mean too, and the plasma energy a root mean square.", "In our tests on 20 superconductors, λ in r²SCAN was typically 1.5 times the value inferred from experiment."], "caution": "Some of these results are doubtful; see the notes after them.", "structure": {"cell": {"a": 3.76, "b": 5.318, "c": 11.309}, "sites": [["Sc", "2a", 0, 0, 0], ["Sc", "4i", 0, 0, 0.3337], ["Ge", "2d", 0.5, 0, 0.5], ["S", "4j", 0.5, 0, 0.1669]], "relaxed_in": "r²SCAN", "starting_structure": "a calculated one, made by putting other elements into a structure from the Materials Project or the Crystallography Open Database and relaxing it with the learned potential PET-OMat"}, "values": {"resistivity_300K_microohm_cm": 19, "resistivity_by_axis_300K_microohm_cm": {"a": 20, "b": 17, "c": 19}, "resistivity_rise_300K_percent_per_K": 0.39, "resistivity_77K_microohm_cm": 1.8, "resistivity_of_8nm_wire_along_best_of_three_axes_300K_microohm_cm": 30, "current_weighted_mean_free_path_300K_nm": 10, "drude_lifetime_300K_fs": 15, "electronic_thermal_conductivity_by_wiedemann_franz_300K_W_per_m_K": 39, "plasma_energy_eV": 4.1, "plasma_energy_by_axis_eV": {"a": 4.0, "b": 4.4, "c": 4.0}, "root_mean_square_fermi_speed_1e6_m_per_s": 0.66, "states_of_both_spins_at_fermi_level_per_eV_per_atom": 0.29, "electron_phonon_coupling_lambda": 0.24, "transport_electron_phonon_coupling": 0.3, "phonon_energy_below_which_half_of_the_transport_coupling_lies_meV": 27, "phonon_energy_below_which_half_of_the_resistivity_at_77K_lies_meV": 21}, "ground_state": {"method": "r²SCAN", "program": "dft", "energy_above_hull_meV_per_atom": 0, "magnetic_order": "none"}, "notes_on_the_results": {"notes": ["In μΩ cm, the resistivity is 1207 times the transport coupling, λ_tr, over the square of the plasma energy in eV, times 0.91 for how fully 300 K excites the phonons, and times 0.98 for the rest: the current favours the states that scatter least, and the bands change within kT of the Fermi level. The rise with temperature and the value at 77 K are by Ziman's formula, which at 77 K lay 10 to 80% above the full Boltzmann equation in our tests.", "The wire is a square one along b, the best of three directions at right angles, whose walls scatter every electron diffusely. Wires in other directions may differ: in our two tests on cubic metals, they gave up to 7% more in NiAl, and about twice as much in ReO₃.", "The mean free path isn't scaled to the converged plasma energy, and its convergence with the mesh for the Fermi surface wasn't checked. With an eighth of the points on the mesh for the Fermi surface, the resistivity comes out within 1%, and the wire's differs by 1%. The full mesh's density of states is within 3% of the converged one. The phonons' own mesh wasn't refined. The phonons were calculated directly at none of the wavevectors that would double the primitive cell, so an instability there could be missed."]}, "run_times": {"this_property": ["r²SCAN single point, 2 runs (6 atoms): 5 s (72 k-points) and 8 s (960 k-points) on 4 vCPUs.", "r²SCAN relaxation (6 atoms, 320 k-points, 4 steps): 8 s on 4 vCPUs (AMD EPYC 9R45).", "r²SCAN DFPT electron–phonon coupling with its ground state, Boltzmann resistivity and Eliashberg equations (6 atoms, 243 k-points, 9-point q-mesh, 4,608-point fine k- and q-mesh): 81 min on 16 vCPUs (Intel Xeon).", "Together these used 22 vCPU-hours."]}}